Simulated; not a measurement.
{"formula": "Cs2ScGaTe4", "space_group": "Fddd", "property": "Bader charges", "method": {"name": "r²SCAN+rVV10, with Bader's analysis of the density", "program": "our DFT code", "known_error": "In our tests on over 100 crystals, our DFT code's and VASP's mean charges of an element differed by 0.01 e in the median, and by about 0.3 e at most, in perchlorates, where our DFT code's match a calculation with all the electrons."}, "notes": ["A Bader charge is not an oxidation state: in a salt it's usually smaller, and in an alloy it also counts how the atoms share the space.", "Our own script averages the atoms' charges, and gives any maximum of the density on a bond between two like atoms of a non-metal or metalloid to those atoms.", "The values leave out spin–orbit coupling.", "The remaining notes are on the crystal's structure and ground state.", "The gap in r²SCAN+rVV10 is typically 20 to 30% too narrow, by our tests."], "structure": {"origin_choice": 2, "cell": {"a": 6.525, "b": 15.058, "c": 27.286}, "sites": [["Cs", "16g", 0.125, 0.125, 0.3046], ["Sc", "8a", 0.125, 0.125, 0.125], ["Ga", "8b", 0.125, 0.125, 0.625], ["Te", "32h", 0.1101, 0.2735, 0.8196]], "relaxed_in": "r²SCAN+rVV10", "starting_structure": "a calculated one from the Alexandria database"}, "values": {"mean_charges_e": {"Cs": 0.8, "Sc": 1.62, "Ga": 0.64, "Te": -0.96}, "mean_basin_volumes_Å3": {"Cs": 42.3, "Sc": 13.1, "Ga": 17.6, "Te": 54.3}}, "ground_state": {"method": "r²SCAN+rVV10", "program": "our DFT code", "energy_above_hull_meV_per_atom": 66, "magnetic_order": "none"}, "run_times": {"this_property": ["Our DFT code, r²SCAN+rVV10 single point with Bader charges (16 atoms, 81 k-points): 26 s on 16 vCPUs (Intel Xeon)."]}}